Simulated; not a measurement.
{"formula": "Sr2RhCu", "space_group": "R3m", "property": "Bader charges", "method": {"name": "r²SCAN+rVV10, with Bader's analysis of the density", "program": "our DFT code", "known_error": "In our tests on over 100 crystals, our DFT code's and VASP's mean charges of an element differed by 0.01 e in the median, and by about 0.3 e at most, in perchlorates, where our DFT code's match a calculation with all the electrons."}, "notes": ["A Bader charge is not an oxidation state: in a salt it's usually smaller, and in an alloy it also counts how the atoms share the space.", "Our own script averages the atoms' charges, and gives any maximum of the density on a bond between two like atoms of a non-metal or metalloid to those atoms.", "Electrons between the atoms, as in an electride, count as an atom's unless the density has a maximum there."], "structure": {"cell": {"a": 4.242, "c": 23.532}, "sites": [["Sr", "3a", 0, 0, 0], ["Sr", "3a", 0, 0, 0.1675], ["Rh", "3a", 0, 0, 0.4169], ["Cu", "3a", 0, 0, 0.7506]], "relaxed_in": "r²SCAN+rVV10", "starting_structure": "a calculated one from the Open Quantum Materials Database"}, "values": {"mean_charges_e": {"Sr": 0.95, "Rh": -1.34, "Cu": -0.55}, "mean_basin_volumes_Å3": {"Sr": 34.8, "Rh": 31.5, "Cu": 21.2}}, "ground_state": {"method": "r²SCAN+rVV10", "program": "our DFT code", "energy_above_hull_meV_per_atom": 0, "magnetic_order": "none"}, "run_times": {"this_property": ["Our DFT code, r²SCAN+rVV10 single point with Bader charges (4 atoms, 2,048 k-points): 40 s on 4 vCPUs (AMD EPYC)."]}}